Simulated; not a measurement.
{"fragment": "CCC", "formula": "C3", "face": "CoSi(100)", "about": "Part of a survey of atoms and small clusters of C, B, Si and P, some with N or O, which a precursor or co-reactant might leave in the thermal atomic layer deposition of CoSi on itself. The slab was cut from the crystal at rev-vdW-DF2's lattice (a = 4.419 Å), and is 7.5 Å thick, with its lowest 50% of atoms held and Co and Si outermost. In rev-vdW-DF2 it had the lowest surface energy, by only 1 to 3%, of 29 endings of 6 low-index faces that aren't polar, each in its smallest cell, at chemical potentials midway between those of the film's equilibria with its two neighbouring solids. In rev-vdW-DF2's tests of this slab with Cl, CO and an adatom, a finer k-mesh than the energies' moved an energy of adsorption by up to 0.008 eV (0.5%), a wider cell (where the site was the same) by 0.005 eV (0.3%), and more held layers by 0.01 eV (0.7%), where the percentages are of those energies' mean size. The clean slab has no moment in rev-vdW-DF2, but r²SCAN+rVV10 has a magnetic state that is 20 meV an atom lower, which isn't used.", "method": "Plane-wave PAW DFT. rev-vdW-DF2 made the structures and vibrations, from starts that learned potentials proposed, and r²SCAN+rVV10, optB88-vdW and RPBE are single points on those structures. optB88-vdW is close kin to rev-vdW-DF2, so their agreement shows little, and RPBE has no dispersion, so it binds large fragments too weakly. A star marks what is adsorbed. Each fragment is alone in its cell on a clean face, where a film that grows is crowded and rough. Energies are electronic, with no zero-point energy unless they say so. The slab is Co48Si48, with its lowest 48 atoms held, in a cell of 1.17 nm² by 22.5 Å, with a dipole correction. Its k-mesh is 2×2 shifted for structures and 3×3 for energies, which are extrapolated from a Gaussian smearing of 0.2 eV. Each energy had a search for lower electronic states. rev-vdW-DF2's also tested for a magnet, and the other methods have spin only where it found one. Free molecules and solids were relaxed in rev-vdW-DF2 too, in cells and meshes of their own, and each method has one cutoff for them and the slab. Atoms count as bonded within 1.22 times the sum of their covalent radii plus 0.1 Å, and hollows of different stacking aren't told apart. Wavenumbers are with the slab held still, so by the reduced mass the stretch of a bond to one of its atoms is too low, by up to about half where that atom is much the lighter.", "search": "The learned potential PET-MAD relaxed 112 starts, which were made by docking it at random sites. It then tried 64 changes to the lowest. Another learned potential relaxed 144 more starts. DFT relaxed 2 of the proposed structures.", "known_errors": ["Against 9 binding energies of H, O and small molecules on Ru, Rh and Ir, derived from measurements, the mean absolute error was 0.33 eV (29% of the mean size) in rev-vdW-DF2, 0.49 (43%) in r²SCAN+rVV10, 0.33 (29%) in optB88-vdW and 0.29 (25%) in RPBE. In rev-vdW-DF2, all of them were too strong. RPBE's error is mostly that of NH₃ and two alkanes, which it binds too weakly or not at all. In rev-vdW-DF2, 7 differences between them of over 0.2 eV (0.61 on average) were 25% off, and 100% had the right sign. So rev-vdW-DF2 missed our pass mark (0.2 eV and 25%, with differences under 50% off and 85% right in sign). Trends between faces are barely tested. No measured case had a halogen, a precursor or a large ligand, or was on Mo or a compound.", "No measured case had B, Si, P, a bare cluster or a C–C scission, and the error in an energy of formation grows with each atom.", "A random 75 early fragments were searched again, about three times as hard and from another seed. In rev-vdW-DF2 that found a state over 0.1 eV lower (3% of a mean formation energy) in 6 of them, by at most 0.8 eV. The larger ones among them had had about 50 to 65 starts on PET-MAD, where later ones have 112."], "formation_energy_eV": {"reaction": "3 CH4(g) → CCC* + 6 H2(g)", "rev-vdW-DF2": 5.83, "r²SCAN+rVV10": 6.23, "optB88-vdW": 5.88, "RPBE": 6.86, "range": "1.03 eV, 17% of their mean size (0.40 eV without RPBE)", "signs": "agree"}, "formation_energy_per_atom_eV": {"rev-vdW-DF2": 1.94, "r²SCAN+rVV10": 2.08, "optB88-vdW": 1.96, "RPBE": 2.29}, "in_rev-vdW-DF2": {"bonded": "C to 2 Co and 2 Si; C to 2 Co and 1 Si (×2)", "bonds_to_the_slab_Å": {"C1–Si(s)": [1.84, 2.05], "C1–Co(s)": [2.0, 2.34], "C2–Co(s)": [2.0, 2.11], "C2–Si(s)": [2.31], "C3–Si(s)": [1.81], "C3–Co(s)": [1.97, 2.19]}, "own_bonds_Å": {"C1–C2": 1.41, "C2–C3": 1.34}, "bader_charge_e": -2.46, "bader_charges_e": {"C1": -1.24, "C2": -0.32, "C3": -0.91}, "work_function_eV": {"clean": 4.79, "with_it": 4.82}, "d_band_centre_of_the_bonded_atoms_when_clean_eV": -1.15, "largest_move_of_a_slab_atom_Å": 0.42, "wavenumbers_cm-1": "229 305 371 439 472 498 594 1072 1575", "poses_and_their_eV_above_it_on_the_structures_mesh": [["C to 2 Co and 2 Si; C to 2 Co and 1 Si (×2)", 0.0], ["C to 2 Co and 1 Si (×2); C to 1 Co and 2 Si", 0.28]], "structure_Å": "C1 0.00 0.00 0.72; C2 -0.91 -1.04 1.00; C3 -2.16 -1.49 1.04; Co(s) -1.80 -0.29 -0.75; Si(s) 0.44 -1.24 -0.86; Si(s) -0.22 1.76 0.21; Co(s) 1.85 0.32 0.01; Co(s) -1.08 -2.73 -0.05; Si(s) -3.71 -1.68 0.12"}, "run_times": ["a search for a fragment's poses with the learned potential PET-MAD (99 atoms): 538 s on 16 vCPUs (Intel Xeon).", "relaxations with a learned potential, and not DFT (99 atoms): 14 s on one shared H100.", "rev-vdW-DF2 relaxation of a slab, 3 runs (96 to 99 atoms): 26 to 175 s each on 16 vCPUs (AMD EPYC, Intel Xeon).", "rev-vdW-DF2 single point on a slab, with a search for lower electronic states, 3 runs (96 to 99 atoms): 20 to 520 s each on 16 vCPUs (AMD EPYC, Intel Xeon).", "r²SCAN+rVV10 single point on a slab, with a search for lower electronic states, 2 runs (96 to 99 atoms): 140 to 184 s each on 16 vCPUs (AMD EPYC).", "optB88-vdW single point on a slab, with a search for lower electronic states, 2 runs (96 to 99 atoms): 38 to 62 s each on 16 vCPUs (AMD EPYC).", "RPBE single point on a slab, with a search for lower electronic states, 2 runs (96 to 99 atoms): 33 to 82 s each on 16 vCPUs (AMD EPYC, Intel Xeon).", "rev-vdW-DF2 force constants of an adsorbate by finite differences in the DFT code (99 atoms): 306 s on 16 vCPUs (AMD EPYC)."]}